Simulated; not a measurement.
{"formula": "MgSnSb", "space_group": "Cm", "property": "Mössbauer parameters", "of": {"nucleus": "119Sn"}, "method": {"name": "r²SCAN+rVV10", "program": "dft", "known_error": "In our tests its isomer shifts missed 27 measured ones by 0.12 mm/s on average, and its splittings were typically a quarter off, and too large for tin(II)."}, "notes": ["The parameters are for atoms at rest. Velocities are for the γ ray of 23.87 keV. The splitting has the sign of eQVzz, for the excited level's tabulated quadrupole moment Q of −132 mb (Stone, IAEA, INDC(NDS)-0833, 2021). A site's number counts its element's sites in the structure's order.", "The isomer shift is against CaSnO₃ or SnO₂, from the density at the nucleus by a straight line that is fitted to the measured shifts of 27 sites. How well it ranks similar crystals hasn't been tested.", "Spin–orbit coupling is left out, which can move the gradients at and beside Sn and Sb. In our tests it moved some heavy elements' by next to nothing, and Bi's in Bi₂Se₃ by over half."], "caution": "The crystal's structure or ground state is in some doubt; see the notes after the results.", "structure": {"cell": {"a": 8.033, "b": 4.873, "c": 9.88, "beta": 98.04}, "sites": [["Mg", "2a", 0, 0, 0], ["Mg", "2a", 0.4587, 0, 0.7641], ["Sn", "2a", 0.4612, 0, 0.3377], ["Sn", "2a", 0.8148, 0, 0.4288], ["Sb", "2a", 0.3523, 0, 0.0537], ["Sb", "2a", 0.7936, 0, 0.7127]], "relaxed_in": "r²SCAN+rVV10", "starting_structure": "a calculated one from the Alexandria database"}, "values": {"sites": {"Sn1": {"isomer_shift_mm_per_s": 2.1, "quadrupole_splitting_mm_per_s": 0.37, "Vzz_1e21_V_per_m2": -4.46, "asymmetry": 0.27, "Vzz_axis": "towards a neighbouring Sn"}, "Sn2": {"isomer_shift_mm_per_s": 2.12, "quadrupole_splitting_mm_per_s": -0.28, "Vzz_1e21_V_per_m2": 3.19, "asymmetry": 0.59, "Vzz_axis": "at 22° to its shortest bond (to Sb)"}}, "mean_isomer_shift_mm_per_s": 2.11}, "ground_state": {"method": "r²SCAN+rVV10", "program": "dft", "energy_above_hull_meV_per_atom": 77, "magnetic_order": "none"}, "notes_on_the_results": {"notes": ["By Löwdin's projections, Sn1's valence shell holds 1.42 s and 2.54 p electrons, of which the p orbital along the axis of Vzz holds 0.86 electrons, and the two across it 0.84 each on average; Sn2's valence shell holds 1.42 s and 2.52 p electrons, of which the p orbital along the axis of Vzz holds 0.80 electrons, and the two across it 0.86 each on average. These counts move charge from anions to cations, so they compare only between sites with like neighbours, and to about 0.03 electron. In our tests an imbalance of under 0.2 electron followed the gradient poorly. In a few test crystals an s electron was worth about +3.6 mm/s of shift, and a p electron −0.4.", "The remaining notes are on the crystal's structure and ground state.", "The crystal's relaxation began in space group P1 with 6 atoms in the primitive cell, and ended within 0.03 Å of the higher symmetry of space group Cm.", "The ground state's bands, in r²SCAN+rVV10, touch or overlap only slightly, and that functional can close a real gap."]}, "run_times": {"this_property": ["r²SCAN+rVV10 single point with electric field gradients, 2 runs (6 atoms): 32 s (1,092 k-points) and 53 s (2,142 k-points) on 16 vCPUs (AMD EPYC).", "r²SCAN+rVV10 single point (6 atoms, 480 k-points): 26 s on 16 vCPUs (AMD EPYC).", "Together these used 30 vCPU-minutes."]}}